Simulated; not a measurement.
{"formula": "Y3Ni2Zn9", "space_group": "Immm", "property": "plasma frequency and Fermi velocity", "method": {"name": "r²SCAN", "program": "The DFT code and BoltzTraP2 26.3.1", "known_error": "In our tests on 28 metals, its plasma frequencies missed the measured ones by 13% in the median and were mostly too high, most of all in the magnets Fe and FeSn, at 1.7 and 2.6 times the measured."}, "notes": ["BoltzTraP2 interpolated the bands from 3312 irreducible k-points. The sums over the Fermi surface are at 300 K, without spin–orbit coupling. The plasma frequency is Drude's, unscreened. All electrons are taken to have one mean free path λ, which isn't calculated. Correlations that make electrons heavier are left out."], "values": {"plasma_frequency_eV": 3.61, "rms_fermi_velocity_1e5_m_per_s": 3.68, "resistivity_times_mean_free_path_1e-16_ohm_m2": 15.6, "lowest_plasma_frequency_eV": 2.93, "highest_plasma_frequency_eV": 4.38, "resistivity_times_mean_free_path_along_best_axis_1e-16_ohm_m2": 11.1, "resistivity_times_mean_free_path_along_worst_axis_1e-16_ohm_m2": 23.1}, "structure": {"cell": {"a": 4.221, "b": 8.906, "c": 12.475}, "sites": [["Y", "2a", 0, 0, 0], ["Y", "4i", 0, 0, 0.3068], ["Ni", "4h", 0, 0.1893, 0.5], ["Zn", "2d", 0.5, 0, 0.5], ["Zn", "8l", 0, 0.2815, 0.1236], ["Zn", "8l", 0, 0.3571, 0.339]], "relaxed_in": "r²SCAN", "starting_structure": "a calculated one from the Alexandria database"}, "ground_state": {"method": "r²SCAN", "program": "dft", "energy_above_hull_meV_per_atom": 35, "magnetic_order": "none"}, "notes_on_the_results": {"notes": ["The plasma frequency is 4.38 eV along a, 3.35 along c and 2.93 along b, with a root mean square of 3.61. On their own k-mesh, these sums have 0.61 states per eV and atom at the Fermi level.", "The resistivity times λ is 11.1 × 10⁻¹⁶ Ω m² along a, 17.2 along c and 23.1 along b, with a harmonic mean of 15.6."]}, "run_times": {"this_property": ["r²SCAN single point with band energies, 11 runs (14 atoms, 288 k-points): from 15 s (bands at 64 k-points) to 58 s (bands at 1,104 k-points) on 16 vCPUs (AMD EPYC), summing to 6.8 min.", "BoltzTraP2, band interpolation and Boltzmann transport, 4 runs (14 atoms, 8 bands): from 3 s (64 irreducible k-points) to 8 s (1,031 irreducible k-points) on 4 vCPUs (Intel Xeon), summing to 22 s.", "BoltzTraP2, band interpolation and Boltzmann transport (14 atoms, 8 bands, 3,312 irreducible k-points): 33 s on 32 vCPUs (AMD EPYC).", "Together these used 2.1 vCPU-hours."]}}